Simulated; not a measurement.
{"formula": "CaLa4Zn5", "space_group": "P4/mmm", "property": "Bader charges", "method": {"name": "r²SCAN, with Bader's analysis of the density", "program": "our DFT code", "known_error": "In our tests on over 100 crystals, our DFT code's and VASP's mean charges of an element differed by 0.01 e in the median, and by about 0.3 e at most, in perchlorates, where our DFT code's match a calculation with all the electrons."}, "notes": ["Sites are numbered by element in the order of the structure's list, and are given only where an element's atoms differ by 0.05 e or more.", "A Bader charge is not an oxidation state: in a salt it's usually smaller, and in an alloy it also counts how the atoms share the space.", "Our own script averages the atoms' charges, and gives any maximum of the density on a bond between two like atoms of a non-metal or metalloid to those atoms.", "Electrons between the atoms, as in an electride, count as an atom's unless the density has a maximum there."], "caution": "The crystal's structure or ground state is in some doubt; see the notes after the results.", "structure": {"cell": {"a": 3.737, "c": 18.68}, "sites": [["Ca", "1a", 0, 0, 0], ["La", "2g", 0, 0, 0.1981], ["La", "2g", 0, 0, 0.3983], ["Zn", "1d", 0.5, 0.5, 0.5], ["Zn", "2h", 0.5, 0.5, 0.0981], ["Zn", "2h", 0.5, 0.5, 0.299]], "relaxed_in": "r²SCAN", "starting_structure": "a calculated one from the Alexandria database"}, "values": {"mean_charges_e": {"Ca": 1.3, "La": 1.11, "Zn": -1.15}, "charges_of_unlike_sites_e": {"Zn1": -1.08, "Zn2": -1.22, "Zn3": -1.1}, "mean_basin_volumes_Å3": {"Ca": 15.8, "La": 25.7, "Zn": 28.4}}, "ground_state": {"method": "r²SCAN", "program": "our DFT code", "energy_above_hull_meV_per_atom": 13, "magnetic_order": "ferrimagnetic", "kind_of_order_is_decided_in_this_method": false}, "notes_on_the_results": {"notes": ["The remaining notes are on the crystal's structure and ground state.", "The magnetic order is undecided, since the lowest states are too close to rank with confidence. DFT often gives a metal weak moments that the real one lacks, so this one's may not be real."]}, "run_times": {"this_property": ["Our DFT code, r²SCAN single point with Bader charges (10 atoms, 507 k-points, spin-polarised): 40 s on 16 vCPUs (AMD EPYC)."]}}